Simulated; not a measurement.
{"formula": "Zr5S8", "space_group": "R-3m", "property": "relaxed structure and formation energy", "method": {"name": "r²SCAN", "program": "dft", "known_error": "On compounds other than oxides and halides in our tests, it missed measured formation enthalpies by 0.06 eV per atom and volumes by 1.6% on average. Its competing phases and elements may have used any of our builds. Put on one zero, their energies agreed within 0.13 meV per atom in nine of ten, but about one magnetic run in fifty ended in another state."}, "notes": ["A learned potential took the relaxation's first steps, and DFT finished it. No distortion of lower symmetry was looked for, except any that an order of spins or orbitals brings, so the crystal may be unstable against one.", "The hull is built from a list of measured and predicted phases of these elements, in the same method. Most of those were relaxed by a learned potential and then loosely by DFT, which in a few left the potential's cell as it was.", "In our tests the cohesive energies of 22 transition metals missed by 0.4 eV per atom on average, and a compound carries its elements' errors in proportion.", "The states at the Fermi level are averaged over about 0.1 eV.", "A label such as Zr1 counts that element's sites, in the structure's order.", "The formation energy is relative to ω-Zr (lower in r²SCAN than its usual form) and orthorhombic S₈."], "values": {"formation_energy_eV_per_atom": -1.854, "energy_above_hull_meV_per_atom": 0, "cohesive_energy_eV_per_atom": 5.86, "band_gap_eV": 0.0, "states_at_fermi_level_per_eV_per_atom": 0.36, "unenhanced_sommerfeld_coefficient_mJ_per_K2_per_mol_of_atoms": 0.84, "density_g_per_cm3": 4.3, "volume_Å3_per_atom": 21.15, "magnetic_order": "none", "dimensions_of_bonding": 3, "is_polar": false, "nearest_neighbours_Å": {"Zr–S": 2.55}, "neighbours": {"Zr1": "6 S at 2.58 Å [ZrS₆ octahedron]", "Zr2": "6 S at 2.58 Å [ZrS₆ octahedron]", "Zr3": "6 S (2 at 2.55 and 4 at 2.61 Å) [ZrS₆ octahedron]", "S1": "3 Zr at 2.55 Å", "S2": "4 Zr (2 at 2.58 and 2 at 2.61 Å)"}, "shortest_distances_of_other_pairs_Å": {"Zr–Zr": 3.64}, "lowest_mixture_of_other_formulas": [{"formula": "Zr2S3", "space_group": "C2/m", "share_of_atoms": 0.769, "formation_energy_eV_per_atom": -1.866, "structure_is_by_analogy": true}, {"formula": "ZrS2", "space_group": "P-3m1", "share_of_atoms": 0.231, "formation_energy_eV_per_atom": -1.793, "structure_is_from": "the Materials Project"}], "energy_above_that_mixture_meV_per_atom": -5}, "structure": {"cell": {"a": 7.28, "c": 17.972}, "sites": [["Zr", "3a", 0, 0, 0], ["Zr", "3b", 0, 0, 0.5], ["Zr", "9d", 0.5, 0, 0.5], ["S", "6c", 0, 0, 0.2473], ["S", "18h", 0.1649, 0.8351, 0.5854]], "relaxed_in": "r²SCAN", "before_relaxation": {"source": "a guess, made by putting other elements into another crystal's structure, and relaxing or resizing it with learned potentials", "space_group": "R-3m", "cell": {"a": 7.266, "c": 17.983}, "sites": [["Zr", "3a", 0, 0, 0], ["Zr", "3b", 0, 0, 0.5], ["Zr", "9d", 0.5, 0, 0.5], ["S", "6c", 0, 0, 0.2482], ["S", "18h", 0.164, 0.836, 0.5858]]}}, "notes_on_the_results": {"notes": ["Through their 6 S, Zr1 and Zr2 each share edges with 6 Zr, and corners with 6 Zr (Zr–S–Zr 178°). Through its 6 S, Zr3 shares edges with 8 Zr.", "Learned potentials relaxed some other structures of this formula and put them higher, and DFT didn't calculate them, so one may still be lower. The nearest are in space groups C2/m and F-43m, and are estimated to lie about 35 and 155 meV per atom higher.", "The relaxed crystal is itself among the listed phases, one built by analogy with a form of ScZr₄S₈.", "No lower state came from starting with parallel or opposed spins."]}, "run_times": {"relaxation_and_ground_state": ["The learned potential PET-MAD, first guess at the structure, which DFT may not use (13 atoms): 7 s on 4 vCPUs (AMD EPYC).", "r²SCAN single point, 9 runs (13 atoms): from 9 s (5×5×5 k-mesh, light settings) to 17 s (7×7×7 k-mesh) on 4 vCPUs (Intel Xeon), summing to 2.0 min.", "r²SCAN single point, 3 runs (13 atoms, 5×5×5 k-mesh, spin-polarised, light settings): 8 to 10 s each on 16 vCPUs (AMD EPYC), summing to 27 s.", "r²SCAN relaxation (13 atoms, 5×5×5 k-mesh, 5 steps): 7 s on 16 vCPUs (AMD EPYC).", "r²SCAN single point with band energies (13 atoms, 6×6×6 k-mesh, bands at 101 k-points): 9 s on 16 vCPUs (AMD EPYC).", "Together these used 20 vCPU-minutes."]}}